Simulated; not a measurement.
{"formula": "Pb7Fe7F34", "space_group": "P-1", "property": "band gap and magnetic moments under pressure", "method": {"name": "r²SCAN+U (U = 2.5 eV on Fe), from cells of slightly less and more volume with the shape and atoms relaxed, at 0 K", "program": "dft", "known_error": "In our tests of r²SCAN on nine mostly stiff crystals without moments, the gap's dE/d ln V was on average 1.0 eV from the measured one and its dE/dP 7 meV per GPa, though a soft crystal's error per GPa can be many times that, and those tests say nothing of a magnet's slopes."}, "notes": ["The slopes leave out spin–orbit coupling, which can change them.", "The remaining notes are on the crystal's structure and ground state.", "In our tests on five chlorides and bromides, the gap in r²SCAN with a U was up to 1.5 eV too narrow. We have tested no fluoride, whose gap may be several eV too narrow.", "r²SCAN+U can choose the wrong magnetic order, or give one to a crystal that really has none.", "With a U, an order of the d orbitals can distort a crystal far more than it really does."], "caution": "Some of these results are doubtful; see the notes after them.", "structure": {"cell": {"a": 7.637, "b": 9.897, "c": 9.918, "alpha": 69.02, "beta": 79.93, "gamma": 79.88}, "sites": [["Pb", "1a", 0, 0, 0], ["Pb", "2i", 0.0962, 0.7389, 0.7423], ["Pb", "2i", 0.2934, 0.1613, 0.5448], ["Pb", "2i", 0.2982, 0.548, 0.1597], ["Fe", "1h", 0.5, 0.5, 0.5], ["Fe", "2i", 0.1984, 0.8639, 0.3505], ["Fe", "2i", 0.1994, 0.3544, 0.8619], ["Fe", "2i", 0.4648, 0.1663, 0.1642], ["F", "2i", 0.0026, 0.0088, 0.2605], ["F", "2i", 0.0114, 0.4925, 0.7583], ["F", "2i", 0.018, 0.2532, 0.0137], ["F", "2i", 0.0202, 0.7542, 0.4952], ["F", "2i", 0.1834, 0.7784, 0.2089], ["F", "2i", 0.1901, 0.489, 0.9639], ["F", "2i", 0.1953, 0.2097, 0.7782], ["F", "2i", 0.1957, 0.9657, 0.4827], ["F", "2i", 0.2279, 0.2505, 0.2469], ["F", "2i", 0.2979, 0.897, 0.9], ["F", "2i", 0.3202, 0.428, 0.4221], ["F", "2i", 0.3734, 0.9832, 0.2105], ["F", "2i", 0.3742, 0.4581, 0.7136], ["F", "2i", 0.3898, 0.7221, 0.4383], ["F", "2i", 0.3937, 0.2321, 0.9704], ["F", "2i", 0.4628, 0.6443, 0.8796], ["F", "2i", 0.4674, 0.8934, 0.6432]], "relaxed_in": "r²SCAN+U (U = 2.5 eV on Fe)", "starting_structure": "a measured one from the Crystallography Open Database"}, "values": {"gap_slope_with_pressure_meV_per_GPa": null, "gap_slope_with_log_volume_eV": null, "least_direct_gap_slope_with_log_volume_eV": null, "log_moment_slope_with_log_volume": null, "hydrostatic_bulk_modulus_GPa": null}, "ground_state": {"method": "r²SCAN+U", "program": "dft", "energy_above_hull_meV_per_atom": 4, "band_gap_eV": 0.97, "band_gap_with_spin_orbit_eV": 0.96, "magnetic_order": "ferrimagnetic", "kind_of_order_is_decided_in_this_method": false}, "notes_on_the_results": {"notes": ["Under pressure the structure rearranges, with atoms moving by up to 0.13 Å, so the numbers that follow may be far off, and don't count as results. With 2% less and more volume (steps of 0.02 in ln V), and the shape and atoms relaxed, in the same magnetic order, the pressure changes by +1.09 and −0.99 GPa, which is a bulk modulus of 51.8 GPa. Each 1% of volume changes a by 0.53%, b by 0.26% and c by 0.19%, and the angles too. The r²SCAN+U gap changes by −8 meV when squeezed and by +5 meV when stretched, so dE/d ln V is 0.34 eV and dE/dP is −6.5 meV per GPa. The least direct gap changes by −2 meV when squeezed and by −13 meV when stretched. Those make no single slope. The squeezed side alone gives a dE/d ln V of 0.09 eV and the stretched side −0.65, and neither counts as a result. The integral of the spin density's size, which is 0.70 μB per atom, changes by +0.01% when squeezed and by +0.01% when stretched, so d ln m/d ln V is 0.00. The net moment doesn't change.", "Its elastic constants didn't settle whether the structure is mechanically stable, and these results are for it with its symmetry kept.", "The remaining notes are on the crystal's structure and ground state.", "The crystal's relaxation began in space group C2/m with 48 atoms in the primitive cell, and didn't keep that symmetry.", "The magnetic order is undecided, since the lowest states are too close to rank with confidence."]}, "run_times": {"this_property": ["r²SCAN+U relaxation in a fixed cell, 11 runs (48 atoms, 64 k-points, spin-polarised): from 2.0 min (1 step) to 23 min (8 steps) on 16 vCPUs (Intel Xeon), summing to 2.3 h.", "r²SCAN+U single point with band energies, 3 runs (48 atoms, 64 k-points, bands at 64 k-points, spin-polarised): 3.1 to 4.9 min each on 16 vCPUs (Intel Xeon), summing to 12 min.", "Together these used 41 vCPU-hours."]}}